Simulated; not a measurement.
{"title": "On α-AlF₃(11-20), one Al atom takes 2 HCOO in exchange for the surface's halide", "sort": "ligand exchange", "process": "A model of a step in thermal atomic layer etching. Materials and reagents are varied systematically, so this pair needn't be a known or workable etch.", "surface": "α-AlF₃(11-20). The reacting atom is one of the top Al atoms, chosen for its low coordination. It starts with 5 F as neighbours, of which 1 F is terminal.", "notation": "Each energy is that of its equation's right side less the left, so it's negative where energy is released. What isn't in square brackets is a gas.", "series": [{"series": "On fluorides and fluorinated surfaces, a metal atom takes 2 HCOO in exchange for the surface's halide", "what_changes": "the surface", "here": "α-AlF₃(11-20)"}, {"series": "On surfaces of AlF₃, a metal atom takes 2 HCOO in exchange for the surface's halide", "what_changes": "the face or the site", "here": "α-AlF₃(11-20)"}, {"series": "On α-AlF₃(11-20), one Al atom takes 2 of an anionic ligand in exchange for the surface's halide", "what_changes": "the ligand", "here": "HCOO"}, {"series": "On α-AlF₃(11-20), one Al atom takes one HCOO after another", "what_changes": "their number", "here": 2}], "method": {"slab": "The slab was cut from the crystal, at r²SCAN+rVV10's lattice, as a stoichiometric and nonpolar one whose ending the learned potential PET-MAD chose. Both its sides were relaxed in r²SCAN+rVV10 before its lowest atoms were held. For this record DFT relaxed all but the 20 held atoms of the slab's 128 (Al₃₂F₉₆), in a periodic cell of 11.85 by 12.49 Å at 69° (1.39 nm²) that is 30 Å high.", "dft": "Plane-wave PAW DFT in our DFT code, with a cutoff of 570 eV (around which the plane waves fade out), the Γ point alone, Gaussian smearing of 0.02 eV and a dipole correction. Each gas is one molecule in a box, at the same cutoff. Structures were converged on r²SCAN+rVV10's own forces, to 0.03 eV/Å unless a doubt says otherwise, by our optimiser, in which a learned potential only chooses the next point. Each energy is then a single point with a search for lower electronic states, magnetic ones included. The values in HSE06-D3(BJ), rev-vdW-DF2, RPBE and ωB97M-V are such single points on r²SCAN+rVV10's structures, and not those methods' own minima or saddles. RPBE has no dispersion term, so can put a state that dispersion binds, as it does a large adsorbed molecule, far too high.", "search": "Each changed surface was searched with the potential PET-MAD-S 1.6, learned from r²SCAN without spin, with D3(BJ) added, in 144 to 480 relaxations from random starts, short hot dynamics, ligands placed anew and hops of anions. Only forms in which every ligand is whole and bonded to the reacting atom, and no other metal atom has moved by over 1.6 Å, were counted. Those counts include a deeper search, from new starts and with more moves of anions, for the surface with 2 HCOO on its Al atom and 2 F fewer and the surface without its Al atom and 3 F. The vacancy was also searched without the limit on moves. Molecules' shapes and spins were searched with the learned potential OrbMol-v2. DFT relaxed the lowest one or few of each, and its own lowest is given. A lower form may exist.", "crystal": "The bulk crystal is AlF₃ in the space group R-3c, relaxed in r²SCAN+rVV10, with a 5×5×5 mesh of k-points."}, "known_errors": ["This sort missed our check against the temperatures at which chlorosilanes and TiCl₄ begin to etch fluoride powders, which tests only an order. Over 17 cases, the energy of an atom's whole removal from one flat face in r²SCAN+rVV10 put 28 of 38 like pairs (74%) in the measured order, where the mark was 75% and chance gives 50%. Those cases rest on seven slabs, and no other ligand or sort of surface was tested.", "A search with twice the effort and another seed led DFT to a form of one of the changed surfaces over 0.1 eV lower in 11 of 46 repeated cases (by up to 1.33 eV). Those repeats were made without any deeper search. On halides, slabs with 1.5 to 2.1 times the atoms changed 12 cases' energies by 0.076 eV on average (2.1% of their mean size), and by at most 0.22. VASP, on the same structures and where it found the same total moments, changed 26 cases' energies by 0.035 eV on average (1.3% of their mean size), and by at most 0.18. A finer k-mesh changed 24 cases' energies by 0.007 eV on average (0.2% of their mean size), and by at most 0.08.", "With two or more ligands on the atom, one search alone can miss a far lower form. ", "Molecules and crystals passed our check of the changes between like cases, against measured or tabulated enthalpies, which include the vibrations that these energies lack. r²SCAN+rVV10's mean errors, with their shares of the enthalpies' mean size, were 0.17 eV (5%) for 19 sublimations of halides, 0.10 eV (9%) for 13 gaseous dimers and adducts, 0.31 eV (33%) for 9 gas reactions that each exchange two to four F for Cl (half of it from InF₃ alone) and 0.33 eV (35%) for 4 reactions that form gaseous acetylacetonates. In the first two groups its values mostly lie above the enthalpies. On r²SCAN+rVV10's structures the four shares were 4, 8, 50 and 52% in HSE06-D3(BJ); 11, 10, 39 and 46% in rev-vdW-DF2; 43, 42, 41 and 53% in RPBE; 4, 5, 35 and 24% in ωB97M-V.", "Energies are electronic ones, extrapolated to no smearing, with no zero-point, thermal or entropy terms and no spin–orbit coupling. They hold for this slab and coverage, and the slab's size wasn't varied for this case.", "These are differences between minima. No barrier was calculated, nor any decomposition of the ligands, and each gas is the one written molecule, though some would condense or form larger ones."], "values": [{"quantity": "energy to take up the last ligand from its acid", "definition": "[the surface with 1 HCOO on its Al atom and 1 F fewer] + HCOOH → [the surface with 2 HCOO on its Al atom and 2 F fewer] + HF", "eV": {"r²SCAN+rVV10": -1.1, "HSE06-D3(BJ)": -1.04, "rev-vdW-DF2": -0.95, "RPBE": -0.39, "ωB97M-V": -1.12}, "agreement": "The 4 methods with dispersion agree on the sign, and span 0.17 eV, or 15% of r²SCAN+rVV10's value. RPBE, without dispersion, has the same sign as r²SCAN+rVV10."}, {"quantity": "energy for the atom to leave with its ligands", "definition": "[the surface with 2 HCOO on its Al atom and 2 F fewer] → [the surface without its Al atom and 3 F] + AlF(HCOO)₂", "eV": {"r²SCAN+rVV10": 6.05, "HSE06-D3(BJ)": 5.58, "rev-vdW-DF2": 5.16, "RPBE": 3.08, "ωB97M-V": 5.89}, "agreement": "The 4 methods with dispersion agree on the sign, and span 0.89 eV, or 15% of r²SCAN+rVV10's value. RPBE, without dispersion, has the same sign as r²SCAN+rVV10."}, {"quantity": "energy for the atom to leave as its plain halide", "definition": "[the starting surface] → [the surface without its Al atom and 3 F] + AlF₃", "eV": {"r²SCAN+rVV10": 4.28, "HSE06-D3(BJ)": 3.91, "rev-vdW-DF2": 3.52, "RPBE": 2.24, "ωB97M-V": 4.06}, "agreement": "The 4 methods with dispersion agree on the sign, and span 0.76 eV, or 18% of r²SCAN+rVV10's value. RPBE, without dispersion, has the same sign as r²SCAN+rVV10."}, {"quantity": "energy of the whole removal from this site", "definition": "[the starting surface] + 2 HCOOH → [the surface without its Al atom and 3 F] + AlF(HCOO)₂ + 2 HF", "eV": {"r²SCAN+rVV10": 4.04, "HSE06-D3(BJ)": 3.69, "rev-vdW-DF2": 3.44, "RPBE": 2.34, "ωB97M-V": 3.84}, "agreement": "The 4 methods with dispersion agree on the sign, and span 0.60 eV, or 15% of r²SCAN+rVV10's value. RPBE, without dispersion, has the same sign as r²SCAN+rVV10."}, {"quantity": "energy of the vacancy's healing", "definition": "[the surface without its Al atom and 3 F] → [the surface without its Al atom and 3 F, with its other metal atoms free to change sites]", "eV": {"HSE06-D3(BJ)": -0.85, "rev-vdW-DF2": -0.84, "RPBE": -0.67, "ωB97M-V": -0.92}}, {"quantity": "energy of the whole removal from the bulk crystal", "definition": "[one Al atom's share of the bulk crystal] + 2 HCOOH → AlF(HCOO)₂ + 2 HF", "eV": {"r²SCAN+rVV10": 3.2, "HSE06-D3(BJ)": 2.92, "rev-vdW-DF2": 2.75, "RPBE": 1.92, "ωB97M-V": 3.04}, "agreement": "The 4 methods with dispersion agree on the sign, and span 0.45 eV, or 14% of r²SCAN+rVV10's value. RPBE, without dispersion, has the same sign as r²SCAN+rVV10."}], "notes": ["The energies of leaving and removal are to the vacancy at the atom's own site. Adding the energy of healing gives them once its neighbours have moved."], "states": {"about": "All of these are r²SCAN+rVV10's, unless a key names another method. An atom's number is its place in the cell, and a bonded neighbour is any atom within about 1.3 times the sum of the covalent radii. A slab's gap and edges are those of the whole thin slab at its k-points, surface states and underside included, so they aren't the material's own. Where a molecule has no bound empty level, its LUMO is a state of its box. The dipole is the whole cell's, and is positive where its positive end is on top. Numbers differ from state to state. Positions are those of the reacting atom, its ligands and their bonded neighbours, or of the atoms around a vacancy, with the vacuum along +z.", "each": [{"state": "the starting surface", "formula": "Al₃₂F₉₆", "bonded_neighbours_Å": {"Al32": "F117 1.64, F90 1.76, F87 1.79, F86 1.81, F102 1.83"}, "bonds_that_tie_it_to_the_surface_Å": {"Al32": [1.76, 1.79, 1.81, 1.83]}, "bader_charges_e": {"Al32": 2.65}, "gap_eV": {"r²SCAN+rVV10": 7.12, "HSE06-D3(BJ)": 8.54}, "band_edges_from_the_vacuum_eV": {"r²SCAN+rVV10": {"highest_filled": -10.54, "lowest_empty": -3.43}, "HSE06-D3(BJ)": {"highest_filled": -11.74, "lowest_empty": -3.2}}, "dipole_e_Å": 0.0, "positions_Å": "Al32 2.21 5.83 14.37; F86 1.20 7.26 14.83; F87 0.74 5.15 13.60; F90 2.78 6.72 12.96; F102 3.07 4.34 13.75; F117 3.17 5.92 15.69"}, {"state": "the surface with 1 HCOO on its Al atom and 1 F fewer", "formula": "Al₃₂CHO₂F₉₅", "other_starts_relaxed_by_dft_lie_higher_by_eV": [0.0, 0.27, 0.27], "bonded_neighbours_Å": {"Al32": "F116 1.75, F87 1.77, F101 1.77, F86 1.79, O128 1.78"}, "bonds_that_tie_it_to_the_surface_Å": {"Al32": [1.75, 1.77, 1.77, 1.79]}, "ligands'_bonds_to_metal_atoms_Å": ["HCOO: O128–Al32 1.78, O130–Al24 1.87"], "rise_from_its_starting_place_Å": -0.04, "bader_charges_e": {"Al32": 2.64, "O128": -1.38, "O130": -1.32, "sum over the ligands": -0.84}, "gap_eV": {"r²SCAN+rVV10": 6.3, "HSE06-D3(BJ)": 7.82}, "dipole_e_Å": 0.57}, {"state": "the surface with 2 HCOO on its Al atom and 2 F fewer", "formula": "Al₃₂C₂H₂O₄F₉₄", "other_starts_relaxed_by_dft_lie_higher_by_eV": [0.32], "bonded_neighbours_Å": {"Al32": "F86 1.82, F102 1.82, F87 1.84, F90 1.84, O133 1.86, O127 1.86"}, "bonds_that_tie_it_to_the_surface_Å": {"Al32": [1.82, 1.82, 1.84, 1.84]}, "ligands'_bonds_to_metal_atoms_Å": ["HCOO: O127–Al32 1.86, O129–Al24 1.86", "HCOO: O131–Al24 1.86, O133–Al32 1.86"], "rise_from_its_starting_place_Å": 0.09, "bader_charges_e": {"Al32": 2.65, "O127": -1.35, "O129": -1.36, "O131": -1.35, "O133": -1.36, "sum over the ligands": -1.71}, "gap_eV": {"r²SCAN+rVV10": 6.36, "HSE06-D3(BJ)": 7.76}, "band_edges_from_the_vacuum_eV": {"r²SCAN+rVV10": {"highest_filled": -9.12, "lowest_empty": -2.76}, "HSE06-D3(BJ)": {"highest_filled": -10.03, "lowest_empty": -2.27}}, "dipole_e_Å": 0.79, "positions_Å": "Al24 3.93 2.95 14.46; Al32 2.19 5.73 14.46; F86 1.30 7.24 14.92; F87 0.72 5.26 13.47; F90 2.77 6.70 13.01; F102 3.06 4.34 13.66; O127 1.56 4.61 15.81; C128 1.67 3.39 16.07; O129 2.43 2.56 15.48; H130 1.05 3.00 16.88; O131 4.57 4.07 15.81; C132 4.46 5.29 16.06; O133 3.70 6.12 15.48; H134 5.08 5.69 16.87"}, {"state": "HCOOH", "formula": "CH₂O₂", "bonded_neighbours_Å": {"H1": "O2 0.97"}, "bader_charges_e": {"H1": 0.59, "O4": -1.21}}, {"state": "HF", "formula": "HF", "bonded_neighbours_Å": {"H1": "F2 0.92"}, "bader_charges_e": {"H1": 0.72, "F2": -0.72}}, {"state": "the surface without its Al atom and 3 F", "formula": "Al₃₁F₉₃", "other_starts_relaxed_by_dft_lie_higher_by_eV": [0.06, 0.1, 0.26, 0.53], "bonded_neighbours_Å": {"F113": "Al21 1.68", "F85": "Al16 1.67", "Al21": "F113 1.68, F88 1.82, F90 1.83, F87 1.83, F101 1.85, F89 1.87", "Al30": "F112 1.61, F73 1.71, F83 1.71, F108 1.75", "Al24": "F116 1.61, F106 1.71, F98 1.71, F104 1.71"}, "gap_eV": {"r²SCAN+rVV10": 6.67, "HSE06-D3(BJ)": 8.06}, "dipole_e_Å": 0.44, "positions_Å": "Al21 15.94 7.26 12.10; Al24 15.96 2.72 14.42; Al30 12.26 8.63 14.19; F85 12.39 5.20 13.55; F113 14.55 6.82 12.94"}, {"state": "AlF(HCOO)₂", "formula": "AlC₂H₂O₄F", "bonded_neighbours_Å": {"Al1": "F2 1.64, O9 1.88, O3 1.88, O5 1.95, O7 1.95, C8 2.23, C4 2.23"}, "bader_charges_e": {"Al1": 2.58, "F2": -0.88, "O3": -1.33, "O5": -1.31, "O7": -1.31, "O9": -1.33}, "homo_lumo_gap_eV": {"r²SCAN+rVV10": 6.32, "HSE06-D3(BJ)": 7.7}, "positions_Å": "Al1 8.32 9.30 9.37; F2 8.91 10.21 10.60; O3 9.09 9.45 7.66; C4 8.19 10.31 7.38; O5 7.34 10.56 8.27; H6 8.17 10.79 6.40; O7 8.97 7.50 9.76; C8 7.76 7.19 9.88; O9 6.90 8.11 9.69; H10 7.44 6.18 10.14"}, {"state": "AlF₃", "formula": "AlF₃", "bonded_neighbours_Å": {"Al1": "F4 1.63, F3 1.63, F2 1.63"}, "bader_charges_e": {"Al1": 2.6, "F4": -0.87}}, {"state": "the surface without its Al atom and 3 F, with its other metal atoms free to change sites", "formula": "Al₃₁F₉₃", "other_starts_relaxed_by_dft_lie_higher_by_eV": [0.0, 0.1], "bonded_neighbours_Å": {"F88": "Al30 1.76, Al21 1.79", "F85": "Al16 1.80, Al30 1.84", "Al30": "F113 1.63, F88 1.76, F73 1.78, F85 1.84, F83 1.87", "F100": "Al24 1.64", "Al27": "F111 1.62, F108 1.68, F109 1.72, F107 1.72"}, "gap_eV": {"r²SCAN+rVV10": 6.77, "HSE06-D3(BJ)": 8.18}, "dipole_e_Å": 0.13}]}, "run_times": ["r²SCAN+rVV10 relaxation in our DFT code, with the learned potential PET-MAD choosing the steps, 15 runs (124 to 134 atoms): 43 to 257 s each on 16 vCPUs (AMD EPYC, Intel Xeon).", "r²SCAN+rVV10 single point in our DFT code, with a search for lower electronic states, 15 runs (124 to 134 atoms): 50 to 223 s each on 16 vCPUs (AMD EPYC, Intel Xeon).", "search for low forms with the learned potential PET-MAD and D3(BJ), 7 runs (124 to 134 atoms): 1,479 to 3,736 s each on 16 vCPUs (AMD EPYC, Intel Xeon).", "search for low forms with the learned potential PET-MAD and D3(BJ) (128 atoms): 2,065 s on 32 vCPUs (Intel Xeon).", "rev-vdW-DF2 single point in our DFT code, with a search for lower electronic states, 5 runs (124 to 134 atoms): 34 to 70 s each on 16 vCPUs (AMD EPYC, Intel Xeon).", "RPBE single point in our DFT code, with a search for lower electronic states, 5 runs (124 to 134 atoms): 24 to 132 s each on 16 vCPUs (AMD EPYC, Intel Xeon).", "HSE06-D3(BJ) single point in our DFT code, with a search for lower electronic states, 3 runs (124 to 128 atoms): 11 s each on one H200.", "ωB97M-V single point in our DFT code, with a search for lower electronic states, 3 runs (124 to 128 atoms): 23 to 42 s each on one H200.", "HSE06-D3(BJ) single point in our DFT code, with a search for lower electronic states (131 atoms): 20 s on one H100.", "ωB97M-V single point in our DFT code, with a search for lower electronic states (131 atoms): 38 s on one H100.", "HSE06-D3(BJ) single point in our DFT code, with a search for lower electronic states (134 atoms): 392 s on 16 vCPUs (AMD EPYC 9755).", "ωB97M-V single point in our DFT code, with a search for lower electronic states (134 atoms): 1,415 s on 16 vCPUs (Intel Xeon 6975P-C).", "search for a molecule's low forms with the learned potential OrbMol-v2, 4 runs (2 to 10 atoms): 11 to 23 s each on 8 vCPUs (AMD EPYC, Intel Xeon).", "r²SCAN+rVV10 relaxation of a molecule in our DFT code, with the learned potential OrbMol-v2 choosing the steps, 4 runs (2 to 10 atoms): 12 to 24 s each on 16 vCPUs (AMD EPYC).", "r²SCAN+rVV10 single point of a molecule in our DFT code, with a search for lower electronic states, 4 runs (2 to 10 atoms): 29 to 54 s each on 8 vCPUs (AMD EPYC, Intel Xeon).", "rev-vdW-DF2 single point of a molecule in our DFT code, with a search for lower electronic states, 4 runs (2 to 10 atoms): 18 to 31 s each on 8 vCPUs (AMD EPYC).", "RPBE single point of a molecule in our DFT code, with a search for lower electronic states, 4 runs (2 to 10 atoms): 9 to 16 s each on 8 vCPUs (AMD EPYC).", "HSE06-D3(BJ) single point of a molecule in our DFT code, with a search for lower electronic states, 3 runs (2 to 5 atoms): 19 to 28 s each on 8 vCPUs (AMD EPYC).", "ωB97M-V single point of a molecule in our DFT code, with a search for lower electronic states, 3 runs (2 to 5 atoms): 63 to 72 s each on 8 vCPUs (AMD EPYC).", "HSE06-D3(BJ) single point of a molecule in our DFT code, with a search for lower electronic states (10 atoms): 9 s on one H200.", "ωB97M-V single point of a molecule in our DFT code, with a search for lower electronic states (10 atoms): 16 s on one H200.", "r²SCAN+rVV10 single point of the bulk crystal in our DFT code, with a search for lower electronic states (8 atoms): 4 s on 16 vCPUs (AMD EPYC).", "rev-vdW-DF2 single point of the bulk crystal in our DFT code, with a search for lower electronic states (8 atoms): 4 s on 16 vCPUs (AMD EPYC).", "RPBE single point of the bulk crystal in our DFT code, with a search for lower electronic states (8 atoms): 3 s on 16 vCPUs (AMD EPYC).", "HSE06-D3(BJ) single point of the bulk crystal in our DFT code, with a search for lower electronic states (8 atoms): 42 s on 16 vCPUs (AMD EPYC).", "ωB97M-V single point of the bulk crystal in our DFT code, with a search for lower electronic states (8 atoms): 23 s on one H200."]}